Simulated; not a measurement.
{"formula": "Li2B2O4(OH)4", "space_group": "P2_1/c", "property": "orbital make-up of the electronic states", "method": {"name": "r²SCAN+rVV10, with Löwdin's projections of the states", "program": "our DFT code", "known_error": "In our tests on 61 crystals, our DFT code and VASP agreed within 0.05 eV on a centre and 1 point on a share nine times in ten, but another choice of orbitals often changes a share by 10 to 60% of itself, and typically moves a centre by 0.1 eV, or by 0.3 for an early metal's d and 0.7 for a metal's p."}, "notes": ["Our DFT code projects the states on free atoms' orbitals, made orthogonal by Löwdin's method, and our own script averages over energy, so counts and shares are approximate.", "A shell's centre is the mean energy of the middle 80% of its filled states, over all its element's atoms, and its marks are the means around their 10% and 90% points. Its count includes its share of the bonds, so a formally empty shell has one too.", "What a shell has below the lowest energy that is counted, as in the 2s bands of N, O and F, is left out, so its count can be short.", "Energies are from the valence-band top, and states are counted down to −12 eV. A shell may have gaps between its marks, so its centre is a mean and needn't be a level. Weight in a distant band can pull a mark far out, and the centre too.", "The shares of the highest filled and the lowest empty state are means over any states that are degenerate with them. Those within 0.3 eV can differ, since a flatter band nearby can outweigh that state.", "The rest of the states lies in shells that aren't named, such as most elements' outer s, or in no orbital, as between the atoms. Most metals' empty p shells aren't projected on, so their neighbours' counts and shares take in part of that weight.", "The remaining notes are on the crystal's structure and ground state.", "The gap in r²SCAN+rVV10 is typically 20 to 30% too narrow, by our tests."], "structure": {"cell": {"a": 6.954, "b": 7.775, "c": 4.987, "beta": 98.92}, "sites": [["Li", "4e", 0.0971, 0.1744, 0.0623], ["H", "4e", 0.3439, 0.7207, 0.2603], ["H", "4e", 0.3963, 0.1339, 0.4149], ["B", "4e", 0.2004, 0.5332, 0.0287], ["O", "4e", 0.0528, 0.6235, 0.8231], ["O", "4e", 0.1046, -0.0006, 0.7719], ["O", "4e", 0.2557, 0.127, 0.415], ["O", "4e", 0.3565, 0.6537, 0.0985]], "relaxed_in": "r²SCAN+rVV10", "starting_structure": "a measured one from the Crystallography Open Database"}, "values": {"filled_shells": {"H 1s": {"electrons_per_atom": 0.4, "centre_eV": -6.84, "lower_mark_eV": -8.3, "upper_mark_eV": -3.9}, "B 2p": {"electrons_per_atom": 1.0, "centre_eV": -5.85, "lower_mark_eV": -7.7, "upper_mark_eV": -2.6}, "O 2p": {"electrons_per_atom": 4.7, "centre_eV": -3.6, "lower_mark_eV": -7.6, "upper_mark_eV": -0.6}}, "shares_within_0.3_eV_of_the_valence_band_top_percent": {"O 2p": 97, "B 2p": 1, "the rest": 2}, "shares_within_0.3_eV_of_the_conduction_band_bottom_percent": {"O 2p": 68, "H 1s": 7, "B 2p": 5, "the rest": 20}, "shares_of_the_highest_filled_state_percent": {"O 2p": 97, "B 2p": 1, "the rest": 2}, "shares_of_the_lowest_empty_state_percent": {"O 2p": 62, "H 1s": 10, "B 2p": 5, "the rest": 23}}, "ground_state": {"method": "r²SCAN+rVV10", "program": "our DFT code", "energy_above_hull_meV_per_atom": 97, "magnetic_order": "none"}, "run_times": {"this_property": ["Our DFT code, r²SCAN+rVV10 single point with density of states (32 atoms, 80 k-points, 616-point k-mesh for the density of states): 40 s on 16 vCPUs (AMD EPYC)."]}}